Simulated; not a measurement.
{"formula": "Rb2HfW3O12", "space_group": "R-3m", "property": "spin–orbit splittings at the band edges", "method": {"name": "r²SCAN with spin–orbit coupling", "program": "dft", "known_error": "In our tests on 11 semiconductors with no atom heavier than tellurium, r²SCAN's split-off energies were typically 5% under the measured ones (in Carrier and Wei, arXiv:cond-mat/0403409), while its gaps are usually too narrow, and its spin splittings have had only one test against measurement (Sakano et al., arXiv:1205.3005)."}, "notes": ["The bands, and so the gap, were made self-consistent with spin–orbit coupling, with no atom moved.", "The crystal has an inversion, which with time reversal keeps every level twofold, so no band's spins are split.", "Coordinates of k are in the reciprocal axes of the conventional cell.", "The remaining notes are on the crystal's structure and ground state.", "The gap in r²SCAN is typically 20 to 30% too narrow, by our tests.", "With spin–orbit coupling a gap in r²SCAN is usually too narrow, so it needn't be nearer the real one than the gap without."], "values": {"r²SCAN_gap_without_the_coupling_eV": 3.0, "r²SCAN_gap_with_the_coupling_eV": 2.79, "valence_top_at": "near k = (0.11, 0.44, 1)", "conduction_bottom_at": "Γ", "valence_spin_splitting_meV": 0, "valence_spin_splitting_coefficient_α_eV_Å": 0, "conduction_spin_splitting_meV": 0, "conduction_spin_splitting_coefficient_α_eV_Å": 0}, "structure": {"cell": {"a": 7.307, "c": 18.199}, "sites": [["Rb", "6c", 0, 0, 0.3686], ["Hf", "3a", 0, 0, 0], ["W", "9d", 0.5, 0, 0.5], ["O", "18h", 0.123, 0.877, 0.1841], ["O", "18h", 0.1324, 0.8676, 0.9337]], "relaxed_in": "r²SCAN", "starting_structure": "a calculated one from the Alexandria database"}, "ground_state": {"method": "r²SCAN", "program": "dft", "energy_above_hull_meV_per_atom": 13, "magnetic_order": "none"}, "notes_on_the_results": {"notes": ["Without the coupling, neither edge is a threefold level that lies clear of the other bands, so no split-off energy is given."]}, "run_times": {"this_property": ["r²SCAN+SOC single point with band energies (18 atoms, 50 k-points, with a search for the band edges over many further k-points): 26 s on 16 vCPUs (Intel Xeon)."]}}